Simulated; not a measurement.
{"formula": "Sr3Ge2N2", "space_group": "P2_1/m", "property": "surface energy and work function", "of": {"face": "(1 0 0)", "termination": "Ge, with Sr at 0.29 Å beneath it as cut"}, "method": {"name": "r²SCAN on a slab", "program": "dft", "known_error": "In our r²SCAN tests, work functions were 0.2 eV too low on average and up to 0.7 (37 faces of 16 crystals), and five elements' mean surface energies within 21% of measurement; compounds' are untested."}, "notes": ["Those differ slightly, which adds to the error of any difference between the runs, and can by itself fail a check.", "The surface stress is rough: in our test on one face of a metal, it went from 0.8 to 1.9 N/m with the mesh and the thickness.", "The cut breaks 5.3 Ge–Ge (2.45 Å) and 5.3 Sr–Ge (3.26 Å) bonds per nm², for the two new faces together.", "The slab is bare and stoichiometric. A learned potential (PET-OMat) chose its cut and starting positions, from which r²SCAN relaxed it. A reconstruction may have been missed, and no other thickness was tried."], "values": {"surface_energy_J_per_m2": 0.78, "work_function_eV": 3.03, "tensile_surface_stress_averaged_over_directions_N_per_m": 0.1, "outer_atoms_move_out_from_slab_middle_A": {"Ge": -0.07}}, "structure": {"cell": {"a": 9.041, "b": 3.884, "c": 9.636, "beta": 112.44}, "sites": [["Sr", "2e", 0.0197, 0.25, 0.1702], ["Sr", "2e", 0.6194, 0.25, 0.8537], ["Sr", "2e", 0.8169, 0.25, 0.4433], ["Ge", "2e", 0.2568, 0.25, 0.8482], ["Ge", "2e", 0.4158, 0.25, 0.4437], ["N", "2e", 0.0694, 0.25, 0.6741], ["N", "2e", 0.1842, 0.25, 0.0067]], "relaxed_in": "r²SCAN", "starting_structure": "a measured one from the Crystallography Open Database", "slab": {"atoms": 56, "thickness_A": 16.7, "surface_cell": {"a": 7.77, "b": 9.64, "gamma": 90.0}}}, "ground_state": {"method": "r²SCAN", "program": "dft", "energy_above_hull_meV_per_atom": 0, "magnetic_order": "none"}, "notes_on_the_results": {"notes": ["Relaxing forms new Ge–Ge bonds of 2.29 Å in place of severed ones, and doubles the face's cell."]}, "run_times": {"this_property": ["The learned potential PET-OMat, first guess at the structure, which DFT may not use (14 atoms): 15 s on 4 vCPUs (AMD EPYC).", "The learned potential PET-OMat, screening and relaxations of candidate slabs, 3 runs (at most 112 atoms): from 95 s (1 face) to 8.8 min (15 faces) on 16 vCPUs (AMD EPYC), summing to 12 min.", "r²SCAN relaxation in a fixed cell, 3 runs (cell with vacuum): from 55 s (28 atoms, 40 k-points, 7 steps) to 90 s (56 atoms, 20 k-points, 6 steps) on 16 vCPUs (AMD EPYC), summing to 3.6 min.", "r²SCAN single point, 5 runs: from 29 s (14 atoms, 672 k-points) to 1.8 min (56 atoms, 42 k-points, cell with vacuum) on 16 vCPUs (AMD EPYC), summing to 4.8 min.", "r²SCAN single point (28 atoms, 84 k-points, cell with vacuum): 72 s on 16 vCPUs (AMD EPYC).", "Together these used 5.8 vCPU-hours.", "These runs were for 3 cuts of its faces together."]}}